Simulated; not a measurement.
{"step": "Hf(CH3)(NH3)Cp2* → Hf(CH3)(NH2)Cp2* + H*", "abbreviations": {"Cp": "cyclopentadienyl, C5H5"}, "face": "HfN(100)", "about": "Part of a network of reactions for the thermal atomic layer deposition of HfN on itself. The slab was cut from the crystal at rev-vdW-DF2's lattice (a = 4.529 Å), and is 6.9 Å thick, with its lowest 50% of atoms held and Hf and N outermost. In rev-vdW-DF2 it had the lowest surface energy of 6 endings with the film's own formula, of 6 low-index faces that aren't polar, each in its smallest cell. In rev-vdW-DF2's tests of this slab with Cl, CO and an adatom, a finer k-mesh than the energies' moved an energy of adsorption by up to 0.02 eV (1.1%), a wider cell (where the site was the same) by 0.01 eV (0.6%), and more held layers by 0.07 eV (3.0%), where the percentages are of those energies' mean size. Its low work function can bring the program's warning of density in the vacuum, but 7.5 Å more vacuum moved the energies of NH₃, NH₂ and Br by at most 0.001 eV (0.1% of their binding). Vibrations are taken on a rigid slab, so by the reduced mass the stretch of a bond to one of its N, other than H's, can be a quarter or more too low.", "method": "Plane-wave PAW DFT in our DFT code. rev-vdW-DF2 made the structures and vibrations, from starts that learned potentials proposed, and r²SCAN+rVV10, optB88-vdW and RPBE are single points on those structures. optB88-vdW is close kin to rev-vdW-DF2, so their agreement shows little, and RPBE has no dispersion, so it binds large fragments too weakly. A star marks what is adsorbed. Each fragment is alone in its cell on a clean face, where a film that grows is crowded and rough. Energies are electronic, with no zero-point energy unless they say so. The slab is Hf60N60, with its lowest 60 atoms held, in a cell of 1.54 nm² by 27.5 Å, with a dipole correction. Its k-mesh is 2×2 shifted for structures and 3×3 shifted for energies, which are extrapolated from a Gaussian smearing of 0.2 eV. Each energy had a search for lower electronic states. rev-vdW-DF2's also tested for a magnet, and the other methods have spin only where it found one. Wavenumbers are with the slab held still, so by the reduced mass the stretch of a bond to one of its atoms is too low, by up to about half where that atom is much the lighter. Reactants and products are each at their lowest found, and apart, from runs that aren't among those timed here. Atoms count as bonded within 1.22 times the sum of their covalent radii plus 0.1 Å, and hollows of different stacking aren't told apart.", "search": "The learned potential PET-MAD began 18 scans and 40 guesses with the bonds half made, and refined the lowest, which it also tried at 24 other places. Another learned potential climbed from 32 copies of the lowest tops. DFT tried 4 of the lowest paths, and a lower one may exist. Moves between sites and conformers are taken to be faster than the step. One calculator jumped between all these structures, which is the likely cause of any warning on its trajectory's energy.", "known_errors": ["Against 15 barriers of small molecules on Ru, Rh, Ir and NiAl, derived from measurements (three are those of functionals that match molecular beams, one of them RPBE), the mean absolute error was 0.41 eV (46% of the mean size) in rev-vdW-DF2, 0.50 (55%) in r²SCAN+rVV10, 0.35 (39%) in optB88-vdW and 0.16 (18%) in RPBE. On average rev-vdW-DF2 put the 7 from the gas 0.56 eV (77%) too low, the 5 splittings on the surface 0.29 eV (31%) too low and the 3 recombinations 0.28 eV (22%) too high. In rev-vdW-DF2, 29 differences between them of over 0.2 eV (0.87 on average) were 58% off, and 86% had the right sign. So rev-vdW-DF2 missed our pass mark (0.2 eV and 25%, with differences under 50% off and 85% right in sign). RPBE met it. Trends between faces are barely tested. No measured case had a halogen, a precursor or a large ligand, or was on Mo or a silicide.", "In all 26 whole reactions that were checked against tabulated enthalpies (of metal halides, carbonyls and RuO₄), all four methods put the way from the gaseous precursor to the film too far uphill, by a mean 1.6 to 1.9 eV a molecule (47% to 57% of the mean size). Their spread doesn't show this error, and how it's shared among the steps is unknown.", "A random 162 steps were searched again on PET-MAD alone, about three times as hard and from another seed. In rev-vdW-DF2 its top was over 0.1 eV lower (about 14% of a typical barrier) in 24, and that much higher in 11. Only 10 of the lower ones were converged saddles that lead to the products, and those were at most 0.5 eV lower.", "As a test of the program alone, VASP made r²SCAN+rVV10 single points on the same structures for 1099 steps of smaller fragments without spin. Its barriers differed from our DFT code's by a mean 0.004 eV (0.6% of their mean size), and by at most 0.03."], "outcome": "The top is a saddle that was converged on DFT's forces, with a negative curvature along its mode. DFT relaxations from its two sides gave the structures before and after it. Those could stop at 0.05 eV/Å, so either may be a shelf and no true minimum.", "top_above_the_reactants_eV": {"r²SCAN+rVV10": 0.72, "optB88-vdW": 0.5, "RPBE": 0.11}, "reaction_energy_eV": {"r²SCAN+rVV10": -2.48, "optB88-vdW": -2.3, "RPBE": -1.37, "signs": "agree"}, "rates": {"about": "By transition-state theory, at kT/h over the highest in free energy of the top and the two sides, with no tunnelling, diffusion or count of equivalent paths. Where two fragments meet, a constant is per site, and is to be multiplied by both coverages. The adsorbate's atoms vibrate harmonically on a rigid slab, with imaginary modes and those under 50 cm⁻¹ raised to that, which understates the entropy of what is loosely bound.", "°C": [200, 300, 400], "forward": {"rev-vdW-DF2_zero_point_change_to_the_top_eV": -0.09, "rev-vdW-DF2_prefactor_over_the_top_at_300_°C_per_s": "2.3e+13", "log10_rate_constant_per_s": {"rev-vdW-DF2": [8.7, 9.5, 10.1], "r²SCAN+rVV10": [6.7, 7.9, 8.7], "optB88-vdW": [9.0, 9.8, 10.3], "RPBE": [13.0, 13.1, 13.1], "range": [6.3, 5.2, 4.4], "range_without_RPBE": [2.3, 1.9, 1.6]}}, "backward": {"rev-vdW-DF2_zero_point_change_to_the_top_eV": 0.05, "rev-vdW-DF2_prefactor_over_the_top_at_300_°C_per_s": "9.1e+13", "log10_rate_constant_per_s": {"rev-vdW-DF2": [-14.7, -9.7, -6.2], "r²SCAN+rVV10": [-20.7, -14.7, -10.4], "optB88-vdW": [-16.5, -11.1, -7.4], "RPBE": [-2.5, 0.4, 2.4], "range": [18.2, 15.1, 12.8], "range_without_RPBE": [6.0, 5.0, 4.2]}}}, "in_rev-vdW-DF2": {"apart": {"Hf(CH3)(NH3)Cp2*": "C to 1 Hf (×3)", "Hf(CH3)(NH2)Cp2*": "Hf to 4 Hf and 1 N; C to 1 Hf (×3); H to 1 Hf; N to 1 Hf", "H*": "H to 1 Hf"}, "along_the_path": {"before": {"eV_against_the_top_on_the_structures_mesh": -0.15, "parting_N26–H27_Å": 1.06, "bonded": "C to 1 Hf"}, "top": {"eV_against_the_top_on_the_structures_mesh": 0.0, "parting_N26–H27_Å": 1.31, "bonded": "C to 1 Hf; H to 1 Hf (×2)"}, "after": {"eV_against_the_top_on_the_structures_mesh": -2.14, "parting_N26–H27_Å": 4.84, "bonded": "C to 1 Hf; H to 1 Hf (×2); N to 1 Hf"}}, "at_the_top": {"bonds_to_the_slab_Å": {"C2–Hf(s)": [2.67], "H5–Hf(s)": [2.34], "H27–Hf(s)": [2.3]}, "own_bonds_Å": {"Hf1–C2": 2.3, "Hf1–C6": 2.46, "Hf1–C8": 2.49, "C6–C8": 1.43, "Hf1–C10": 2.53, "C8–C10": 1.42, "Hf1–C12": 2.52, "C10–C12": 1.42, "Hf1–C14": 2.48, "C6–C14": 1.42, "C12–C14": 1.43, "Hf1–C16": 2.5, "Hf1–C18": 2.48, "C16–C18": 1.43, "Hf1–C20": 2.47, "C18–C20": 1.42, "Hf1–C22": 2.49, "C20–C22": 1.43, "Hf1–C24": 2.52, "C16–C24": 1.42, "C22–C24": 1.42, "Hf1–N26": 2.2, "N26–H27": 1.31}, "bader_charge_e": -0.28, "bader_charges_e": {"Hf1": 1.97, "C2": -0.52, "C6": -0.16, "C8": -0.17, "C10": -0.13, "C12": -0.16, "C14": -0.17, "C16": -0.16, "C18": -0.17, "C20": -0.16, "C22": -0.16, "C24": -0.12, "N26": -1.08}, "work_function_eV": {"clean": 2.87, "with_it": 2.59}, "d_band_centre_of_the_bonded_atoms_when_clean_eV": 1.44, "largest_move_of_a_slab_atom_Å": 0.12, "wavenumbers_cm-1": "1163i 23 30 37 48 53 58 63 94 136 148 174 206 240 248 256 262 287 290 297 303 351 467 481 589 596 599 604 620 647 670 741 753 760 775 779 783 789 826 827 831 833 841 857 878 881 950 995 998 1003 1006 1046 1052 1054 1057 1113 1114 1176 1186 1246 1247 1350 1353 1358 1361 1365 1379 1419 1421 1423 1425 1520 2859 2980 3019 3084 3105 3111 3128 3135 3140 3143 3145 3155 3158 3373 3452", "structure_Å": "Hf1 0.00 0.00 4.65; C2 0.79 0.68 2.61; H3 1.87 0.91 2.54; H4 0.17 1.54 2.33; H5 0.51 -0.23 2.04; C6 0.80 -1.77 6.16; H7 0.70 -1.64 7.24; C8 1.93 -1.40 5.37; H9 2.83 -0.92 5.73; C10 1.67 -1.81 4.04; H11 2.34 -1.65 3.19; C12 0.38 -2.40 3.99; H13 -0.10 -2.79 3.10; C14 -0.16 -2.39 5.31; H15 -1.11 -2.82 5.62; C16 -0.97 2.28 4.96; H17 -1.63 2.67 4.18; C18 -1.38 1.48 6.08; H19 -2.40 1.21 6.34; C20 -0.21 1.16 6.82; H21 -0.18 0.59 7.74; C22 0.91 1.76 6.17; H23 1.95 1.70 6.49; C24 0.43 2.45 5.03; H25 1.04 3.00 4.32; N26 -1.87 -0.34 3.56; H27 -1.96 -0.11 2.27; H28 -2.67 0.23 3.85; H29 -2.22 -1.30 3.54; Hf(s) 0.87 0.74 -0.06; Hf(s) -2.25 -0.03 -0.02"}}, "notes": ["Whatever has over nine atoms other than H is in a wider cell than the rest. Each energy is taken against its own cell's clean slab."], "run_times": ["a search for a fragment's poses with the learned potential PET-MAD (149 atoms): 1,833 s on 16 vCPUs (Intel Xeon).", "a search for a step's saddles with the learned potential PET-MAD (149 atoms): 2,256 s on 16 vCPUs (AMD EPYC).", "rev-vdW-DF2 search for a saddle and its ends in our DFT code, with the learned potential PET-MAD choosing the steps, 2 runs (149 atoms): 4,064 to 11,692 s each on 16 vCPUs (AMD EPYC, Intel Xeon).", "rev-vdW-DF2 relaxation of a slab in our DFT code (120 atoms): 125 s on 16 vCPUs (AMD EPYC).", "a run of our DFT code that needed more memory, 2 runs (120 to 149 atoms): 345 to 507 s each on 16 vCPUs (AMD EPYC, Intel Xeon).", "rev-vdW-DF2 single point on a slab in our DFT code, with a search for lower electronic states, 2 runs (120 to 149 atoms): 1,102 to 1,179 s each on 32 vCPUs (AMD EPYC, Intel Xeon).", "r²SCAN+rVV10 single point on a slab in our DFT code, with a search for lower electronic states, 2 runs (120 to 149 atoms): 994 to 1,078 s each on 16 vCPUs (Intel Xeon).", "optB88-vdW single point on a slab in our DFT code, with a search for lower electronic states, 2 runs (120 to 149 atoms): 323 to 481 s each on 16 vCPUs (Intel Xeon).", "RPBE single point on a slab in our DFT code, with a search for lower electronic states, 2 runs (120 to 149 atoms): 226 to 399 s each on 16 vCPUs (Intel Xeon).", "rev-vdW-DF2 single point on a slab in our DFT code, with a search for lower electronic states (120 atoms): 122 s on 16 vCPUs (AMD EPYC).", "searches for saddles and their ends with a learned potential, and not DFT (149 atoms): 38 s on one shared H100.", "rev-vdW-DF2 force constants of an adsorbate by finite differences in our DFT code, 5 runs (149 atoms): 1,831 to 6,561 s each on 16 vCPUs (AMD EPYC, Intel Xeon)."]}